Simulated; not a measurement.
{"formula": "MgTiIn2", "space_group": "P4/mmm", "property": "magnetic ground state among collinear orders", "method": {"name": "r²SCAN", "program": "dft", "known_error": "On metals with no moment on V to Ni or in an f shell in our tests, it told rightly whether a magnet has a net moment or is an antiferromagnet in 4 of 7, gave moments to 7 of 18 that have no magnetic order, and made weak magnets' moments several times too large. Its competing phases and elements may have used one too. Put on one zero, their energies agreed within 0.13 meV per atom in nine of ten, but about one magnetic run in fifty ended in another state."}, "notes": ["The moments are spins alone, and a site's is that within a sphere whose radius is about 0.4 of its atom's shortest bond.", "r²SCAN can give a metal moments that are too large, or that the real one lacks, and can choose the wrong order."], "caution": "Some of these results are doubtful; see the notes after them.", "values": {"magnetic_order": "antiferromagnetic", "kind_of_order_is_decided_in_this_method": true, "net_moment_μB_per_formula_unit": 0.0, "site_moments_μB": {"Ti": [1.24, -1.24]}, "list_of_orders": [{"order": "the ground state's order (spins opposed in none of the Ti–Ti pairs at 4.22 Å and all at 4.37 Å)", "energy_meV_per_magnetic_atom": -53}, {"order": "spins opposed in all of the Ti–Ti pairs at 4.22 Å and half at 4.37 Å (0.9 μB on Ti)", "energy_meV_per_magnetic_atom": -41}, {"order": "spins opposed in all of the Ti–Ti pairs at 4.22 Å and none at 4.37 Å (0.8 μB on Ti)", "energy_meV_per_magnetic_atom": -27}, {"order": "parallel spins (0.6 μB on Ti)", "energy_meV_per_magnetic_atom": 0}]}, "structure": {"cell": {"a": 4.393, "c": 4.206}, "sites": [["Mg", "1a", 0, 0, 0], ["Ti", "1c", 0.5, 0.5, 0], ["In", "2e", 0, 0.5, 0.5]], "relaxed_in": "r²SCAN", "starting_structure": "a calculated one from the Alexandria database"}, "ground_state": {"method": "r²SCAN", "program": "dft", "energy_above_hull_meV_per_atom": 0}, "notes_on_the_results": {"notes": ["By their coarse meshes of k-points, the list's energies can be several meV off.", "Spins are parallel out to 4.21 Å, and opposed in all of the Ti–Ti pairs at 4.39 Å and in all at 6.08 Å. The spins form alternating (110) layers, 3.1 Å apart.", "This is the lowest state found from eight collinear starts. The list's distances and energies, per Ti, are from rougher runs with fewer k-points, on the structure relaxed from parallel spins. With the two compared states relaxed and with the full k-points, this state lies 55 meV per Ti below parallel spins. The list leaves out further states, from +0.3 up."]}}